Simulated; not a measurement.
{"formula": "Li2Fe2Br7", "space_group": "Pc", "property": "Bader charges", "method": {"name": "r²SCAN+U+rVV10 (U = 2.5 eV on Fe), with Bader's analysis of the density", "program": "our DFT code", "known_error": "In our tests on over 100 crystals, our DFT code's and VASP's mean charges of an element differed by 0.01 e in the median, and by about 0.3 e at most, in perchlorates, where our DFT code's match a calculation with all the electrons."}, "notes": ["Sites are numbered by element in the order of the structure's list, and are given only where an element's atoms differ by 0.05 e or more.", "A Bader charge is not an oxidation state: in a salt it's usually smaller, and in an alloy it also counts how the atoms share the space.", "Our own script averages the atoms' charges, and gives any maximum of the density on a bond between two like atoms of a non-metal or metalloid to those atoms.", "The remaining notes are on the crystal's structure and ground state.", "In our tests on five chlorides and bromides, the gap in r²SCAN with a U was up to 1.5 eV too narrow.", "r²SCAN+U+rVV10 can choose the wrong magnetic order, or give one to a crystal that really has none.", "With a U, an order of the d orbitals can distort a crystal far more than it really does."], "caution": "The crystal's structure or ground state is in some doubt; see the notes after the results.", "values": {"mean_charges_e": {"Li": 0.91, "Fe": 1.32, "Br": -0.64}, "charges_of_unlike_sites_e": {"Fe1": 1.43, "Fe2": 1.21, "Br1": -0.75, "Br2": -0.66, "Br3": -0.59, "Br4": -0.53, "Br5": -0.67, "Br6": -0.64, "Br7": -0.61}, "mean_basin_volumes_Å3": {"Li": 4.1, "Fe": 13.4, "Br": 39.2}}, "structure": {"cell": {"a": 6.948, "b": 14.695, "c": 6.615, "beta": 110.52}, "sites": [["Li", "2a", 0, 0.1363, 0], ["Li", "2a", 0.4118, 0.3239, 0.774], ["Fe", "2a", 0.6062, 0.1581, 0.3628], ["Fe", "2a", 0.993, 0.4248, 0.0722], ["Br", "2a", 0.1433, 0.2906, 0.9596], ["Br", "2a", 0.1443, 0.4338, 0.479], ["Br", "2a", 0.3031, 0.08, 0.3413], ["Br", "2a", 0.6149, 0.3035, 0.5032], ["Br", "2a", 0.6354, 0.4385, 0.0127], ["Br", "2a", 0.6357, 0.1643, 0.0134], ["Br", "2a", 0.8915, 0.0761, 0.5992]], "relaxed_in": "r²SCAN+U+rVV10 (U = 2.5 eV on Fe)", "starting_structure": "a calculated one from the Alexandria database"}, "ground_state": {"method": "r²SCAN+U+rVV10", "program": "our DFT code", "energy_above_hull_meV_per_atom": 74, "magnetic_order": "antiferromagnetic"}, "notes_on_the_results": {"notes": ["The basins leave out 2% of the cell, where the density is under 0.001 electrons per bohr³.", "The remaining notes are on the crystal's structure and ground state.", "The crystal's relaxation moved far from the starting structure.", "The crystal's relaxation began in space group P2_1/c with 22 atoms in the primitive cell, and didn't keep that symmetry.", "The pattern of the opposed spins is in doubt, since the order that was lowest in rougher runs seems to lack a change of structure by which the ground state gained."]}, "run_times": {"this_property": ["Our DFT code, r²SCAN+U+rVV10 single point with Bader charges (22 atoms, 60 k-points, spin-polarised): 2.8 min on 16 vCPUs (Intel Xeon)."]}}